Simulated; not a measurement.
{"formula": "Sc4HfN4", "space_group": "R-3m", "property": "electric field gradients and quadrupole couplings", "method": {"name": "r²SCAN", "program": "dft", "known_error": "In our tests on 74 crystals, 83 quadrupole couplings of various elements lay typically 10% from the measured ones, and within 25% four times in five, though small ones can be far off."}, "notes": ["The gradients are for atoms at rest. Vzz is the tensor's principal value of largest size. A coupling is the size of eQVzz/h, for the isotope's tabulated quadrupole moment Q (Stone, IAEA, INDC(NDS)-0833, 2021). A site's number counts its element's sites in the structure's order.", "Spin–orbit coupling is left out, which can move the gradients at and beside Hf. In our tests it moved some heavy elements' by next to nothing, and Bi's in Bi₂Se₃ by over half."], "caution": "Some of these results are doubtful; see the notes after them.", "values": {"sites": {"Sc1": {"Vzz_1e21_V_per_m2": 0.0}, "Sc2": {"Vzz_1e21_V_per_m2": -0.08, "asymmetry": 0.0, "Vzz_axis": "along c", "isotope": "45Sc", "quadrupole_coupling_size_MHz": 0.412, "highest_NQR_line_MHz": 0.088}, "Hf": {"Vzz_1e21_V_per_m2": 1.23, "asymmetry": 0.0, "isotope": "177Hf", "quadrupole_coupling_size_MHz": 100, "highest_NQR_line_MHz": 21.5}, "N1": {"Vzz_1e21_V_per_m2": 0.59, "asymmetry": 0.0, "isotope": "14N", "quadrupole_coupling_size_MHz": 0.291, "highest_NQR_line_MHz": 0.218}, "N2": {"Vzz_1e21_V_per_m2": -0.08, "asymmetry": 0.0, "isotope": "14N", "quadrupole_coupling_size_MHz": 0.042, "highest_NQR_line_MHz": 0.031}}}, "structure": {"cell": {"a": 3.2, "c": 39.372}, "sites": [["Sc", "6c", 0, 0, 0.204], ["Sc", "6c", 0, 0, 0.3995], ["Hf", "3a", 0, 0, 0], ["N", "6c", 0, 0, 0.0999], ["N", "6c", 0, 0, 0.3012]], "relaxed_in": "r²SCAN", "starting_structure": "a calculated one, made by putting other elements into a structure from the Materials Project or the Crystallography Open Database and relaxing it with the learned potential PET-OMat"}, "ground_state": {"method": "r²SCAN", "program": "dft", "energy_above_hull_meV_per_atom": 47, "magnetic_order": "none"}, "notes_on_the_results": {"notes": ["At Sc1, Vzz is under 0.005 in size, and is counted as zero.", "At Hf, N1 and N2, a coarser mesh of k-points may change the gradient by up to a quarter, or by 0.04 × 10²¹ V/m² where it is small."]}, "run_times": {"this_property": ["r²SCAN single point with electric field gradients, 2 runs (9 atoms): 8 s (1,600 k-points) and 13 s (3,125 k-points) on 16 vCPUs (AMD EPYC)."]}}